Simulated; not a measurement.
{"formula": "Ag2InTe3", "space_group": "Cc", "property": "electric field gradients and quadrupole couplings", "method": {"name": "r²SCAN+rVV10", "program": "dft", "known_error": "In our tests on 74 crystals, 83 quadrupole couplings of various elements lay typically 10% from the measured ones, and within 25% four times in five, though small ones can be far off."}, "notes": ["The gradients are for atoms at rest. Vzz is the tensor's principal value of largest size. A coupling is the size of eQVzz/h, for the isotope's tabulated quadrupole moment Q (Stone, IAEA, INDC(NDS)-0833, 2021). A site's number counts its element's sites in the structure's order.", "Spin–orbit coupling is left out, which can move the gradients at and beside In and Te. In our tests it moved some heavy elements' by next to nothing, and Bi's in Bi₂Se₃ by over half."], "caution": "Some of these results are doubtful; see the notes after them.", "values": {"sites": {"Ag1": {"Vzz_1e21_V_per_m2": 0.84, "asymmetry": 0.55}, "Ag2": {"Vzz_1e21_V_per_m2": -0.61, "asymmetry": 0.86}, "In": {"Vzz_1e21_V_per_m2": -3.56, "asymmetry": 0.97, "isotope": "115In", "quadrupole_coupling_size_MHz": 66.5, "highest_NQR_line_MHz": 10.2}, "Te1": {"Vzz_1e21_V_per_m2": -19.0, "asymmetry": 0.67}, "Te2": {"Vzz_1e21_V_per_m2": 16.0, "asymmetry": 0.25}, "Te3": {"Vzz_1e21_V_per_m2": 17.2, "asymmetry": 0.3}}}, "structure": {"cell": {"a": 7.84, "b": 13.527, "c": 7.717, "beta": 108.72}, "sites": [["Ag", "4a", 0, 0.0818, 0], ["Ag", "4a", 0.0113, 0.2522, 0.5018], ["In", "4a", 0.0159, 0.4131, 0.0125], ["Te", "4a", 0.3744, 0.0845, 0.126], ["Te", "4a", 0.3781, 0.2546, 0.6298], ["Te", "4a", 0.3901, 0.4141, 0.1281]], "relaxed_in": "r²SCAN+rVV10", "starting_structure": "a calculated one from the Alexandria database"}, "ground_state": {"method": "r²SCAN+rVV10", "program": "dft", "energy_above_hull_meV_per_atom": 56, "magnetic_order": "none"}, "notes_on_the_results": {"notes": ["By Löwdin's projections, In's p orbital along the axis of Vzz holds 0.60 electrons, and the two across it 0.57 each on average. These counts move charge from anions to cations, so they compare only between sites with like neighbours, and to about 0.03 electron. In our tests an imbalance of under 0.2 electron followed the gradient poorly.", "At Ag1, Ag2, Te1, Te2 and Te3, a coarser mesh of k-points may change the gradient by up to a quarter, or by 0.04 × 10²¹ V/m² where it is small.", "Where the asymmetry is near 1, Vzz's sign and axis say little."]}, "run_times": {"this_property": ["r²SCAN+rVV10 single point with electric field gradients, 2 runs (12 atoms): 36 s (294 k-points) and 52 s (576 k-points) on 16 vCPUs (AMD EPYC).", "r²SCAN+rVV10 single point (12 atoms, 294 k-points): 61 s on 16 vCPUs (AMD EPYC).", "Together these used 40 vCPU-minutes."]}}